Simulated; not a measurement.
{"formula": "Ba3ZnIn3", "space_group": "C2/m", "property": "orbital make-up of the electronic states", "method": {"name": "r²SCAN, with Löwdin's projections of the states", "program": "our DFT code", "known_error": "In our tests on 61 crystals, our DFT code and VASP agreed within 0.05 eV on a centre and 1 point on a share nine times in ten, but another choice of orbitals often changes a share by 10 to 60% of itself, and typically moves a centre by 0.1 eV, or by 0.3 for an early metal's d and 0.7 for a metal's p."}, "notes": ["Our DFT code projects the states on free atoms' orbitals, made orthogonal by Löwdin's method, and our own script averages over energy, so counts and shares are approximate.", "A shell's centre is the mean energy of the middle 80% of its filled states, over all its element's atoms, and its marks are the means around their 10% and 90% points. Its count includes its share of the bonds, so a formally empty shell has one too.", "In our tests against measurement (in arXiv:1505.05245 and arXiv:2007.11150), r²SCAN put the d states of Zn and Cd 1.6 to 3.2 eV too high.", "Energies are from the Fermi level, and states are counted down to −17 eV. A shell may have gaps between its marks, so its centre is a mean and needn't be a level. Weight in a distant band can pull a mark far out, and the centre too.", "Densities of states are of both spins, and are converged to about 5%, except beside narrow peaks and in dips. Those at the Fermi level are averaged over about 0.1 eV, so beside a steep edge they take in its tail.", "The rest of the states lies in shells that aren't named, such as most elements' outer s, or in no orbital, as between the atoms. Most metals' empty p shells aren't projected on, so their neighbours' counts and shares take in part of that weight.", "The empty d shell of Ba is projected on for the shares, and not for the counts.", "The d shell of Ba is wide enough to take in part of the neighbours' states, so its weight at the Fermi level can be too high.", "These states are calculated without spin–orbit coupling, which would split Ba 5p and In 5p."], "structure": {"cell": {"a": 13.28, "b": 4.578, "c": 17.386, "beta": 107}, "sites": [["Ba", "4i", 0.0035, 0, 0.3911], ["Ba", "4i", 0.1163, 0, 0.9214], ["Ba", "4i", 0.2361, 0, 0.2378], ["Zn", "4i", 0.3019, 0, 0.6193], ["In", "4i", 0.3058, 0, 0.4615], ["In", "4i", 0.4025, 0, 0.921], ["In", "4i", 0.4756, 0, 0.7654]], "relaxed_in": "r²SCAN", "starting_structure": "a calculated one from the Alexandria database"}, "values": {"filled_shells": {"Ba 5p": {"electrons_per_atom": 6.0, "centre_eV": -14.17, "lower_mark_eV": -14.6, "upper_mark_eV": -14.0}, "Zn 3d": {"electrons_per_atom": 10.0, "centre_eV": -7.24, "lower_mark_eV": -7.4, "upper_mark_eV": -7.1}, "In 5s": {"electrons_per_atom": 1.5, "centre_eV": -5.04, "lower_mark_eV": -7.0, "upper_mark_eV": -2.5}, "In 5p": {"electrons_per_atom": 2.9, "centre_eV": -1.41, "lower_mark_eV": -5.9, "upper_mark_eV": -0.3}}, "states_at_the_fermi_level_per_eV_per_atom": 0.52, "mean_states_per_eV_per_atom_in_ranges_from_the_fermi_level": {"−1.5 to 0 eV": 0.75, "−0.3 to 0 eV": 0.56, "0 to 0.3 eV": 0.59, "0 to 1.5 eV": 0.73}, "shares_at_the_fermi_level_percent": {"In 5p": 46, "Ba 5d": 43, "In 5s": 2, "the rest": 9}, "states_at_the_fermi_level_per_eV_per_atom_of_its_element": {"Ba 5d": 0.52, "Zn 3d": 0.006, "In 5s": 0.022, "In 5p": 0.55}}, "ground_state": {"method": "r²SCAN", "program": "our DFT code", "energy_above_hull_meV_per_atom": 40, "magnetic_order": "none"}, "notes_on_the_results": {"notes": ["Within 1.5 eV of the Fermi level the density of states, per eV and atom and averaged over about 0.1 eV, is highest (1.10) at +0.95 eV. It stays above half of that from +0.03 to +1.38 eV. Within 1.5 eV of the Fermi level it is lowest (0.47) at the lower end of that range."]}, "run_times": {"this_property": ["Our DFT code, r²SCAN single point with density of states, 2 runs (14 atoms, 8×8×8 k-mesh, 15×15×15 k-mesh for the density of states): 5.1 to 5.8 min each on 16 vCPUs (AMD EPYC).", "Of these, the runs added for the analysis of the shells (methods run: r²SCAN) used 92 vCPU-minutes.", "Of these, the runs added for the analysis of the Fermi level (methods run: r²SCAN) used 82 vCPU-minutes.", "A calculation may also rest on runs that weren't added for it."]}}